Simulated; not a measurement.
{"material": "amorphous Ge₁₄Te₅₀Se₃₆", "nominal_atomic_percent": {"Ge": 14.0, "Se": 36.0, "Te": 50.0}, "how_its_cells_were_made": "A learned potential (a NEP) cooled 6 melts of about 100 atoms (starting temperature 1200 K) at 0.7 K/ps, under 0.3 GPa, and another, PET-MAD, annealed them. VASP, in r²SCAN+rVV10 without spin, then relaxed each glass's atoms and volume at 0 K. The melts were cooled under a load, which was chosen to bring six trial glasses near their measured densities. So fast a quench leaves more disorder than a real glass has, and the composition may really crystallise or unmix.", "caution": "Some of these results are doubtful; see the notes after them.", "cell": "Number 4 of 6. One cell's values scatter about the glass's.", "atoms_in_the_cell": {"Ge": 14, "Se": 36, "Te": 50}, "structure": {"method": "A learned potential's quench, last relaxed in r²SCAN+rVV10 by our DFT code.", "cubic_cell_side_angstrom": 15.031, "positions_angstrom": {"Ge": [[2.74, 11.71, 6.19], [5.48, 7.23, 1.62], [3.94, 9.82, 0.66], [1.14, 5.42, 10.43], [4.09, 7.24, 11.29], [14.19, 5.19, 7.2], [3.76, 0.17, 7.2], [2.19, 12.16, 14.64], [2.71, 4.67, 0.83], [11.68, 7.49, 13.51], [3.84, 3.66, 11.97], [11.79, 7.32, 5.57], [6.6, 6.63, 8.87], [3.14, 14.39, 3.66]], "Se": [[14.05, 4.71, 11.29], [10.83, 8.01, 3.53], [2.22, 0.26, 8.97], [11.61, 5.15, 13.96], [1.81, 7.09, 11.98], [0.57, 13.18, 1.0], [5.52, 14.25, 3.41], [2.68, 1.03, 5.26], [5.61, 1.4, 7.99], [4.39, 12.15, 0.54], [13.39, 10.73, 4.39], [5.29, 5.49, 12.38], [7.93, 2.45, 14.24], [2.02, 12.32, 4.03], [13.5, 5.75, 5.01], [4.24, 7.01, 8.96], [3.62, 4.57, 6.15], [0.8, 11.56, 7.65], [1.9, 3.33, 2.62], [12.63, 10.95, 14.21], [7.89, 7.59, 10.54], [4.62, 12.97, 6.93], [1.78, 9.8, 14.7], [2.31, 13.16, 12.48], [5.06, 4.92, 1.3], [1.6, 6.71, 0.9], [5.13, 1.66, 11.8], [5.59, 8.48, 14.61], [7.3, 4.34, 8.91], [3.61, 9.52, 6.09], [2.58, 3.61, 9.96], [11.08, 8.16, 11.32], [4.16, 8.79, 2.81], [0.43, 3.26, 7.25], [13.91, 8.01, 14.13], [7.61, 7.26, 2.72]], "Te": [[13.93, 2.06, 11.2], [8.82, 4.87, 10.93], [9.36, 1.99, 10.85], [12.05, 5.28, 8.92], [8.52, 1.74, 3.04], [9.43, 1.95, 6.39], [11.9, 1.81, 12.98], [11.24, 13.83, 9.21], [12.53, 1.81, 2.65], [5.52, 1.6, 14.32], [12.81, 14.15, 3.11], [7.58, 11.62, 12.44], [8.29, 6.62, 13.89], [0.1, 14.39, 7.69], [8.56, 5.28, 1.43], [14.17, 5.57, 0.07], [13.59, 1.49, 6.59], [5.79, 1.78, 3.07], [8.59, 10.75, 8.35], [0.79, 6.92, 8.29], [1.9, 0.25, 1.52], [6.82, 7.33, 6.34], [11.31, 6.1, 1.85], [13.78, 2.14, 0.24], [13.91, 10.94, 11.91], [9.45, 12.6, 5.3], [1.4, 8.37, 5.41], [10.93, 11.14, 9.77], [7.64, 0.02, 6.92], [1.57, 10.05, 9.57], [12.75, 9.54, 6.56], [9.68, 8.8, 14.66], [7.72, 11.24, 1.75], [0.1, 9.25, 3.18], [4.28, 11.06, 9.64], [6.11, 4.78, 5.61], [12.27, 13.71, 6.62], [11.53, 13.21, 14.46], [13.2, 7.8, 9.89], [11.18, 2.05, 8.68], [8.96, 0.49, 0.53], [2.06, 3.21, 13.81], [7.1, 12.51, 9.9], [4.71, 9.72, 11.99], [10.23, 12.98, 2.55], [7.29, 11.05, 4.38], [10.07, 6.17, 7.14], [9.45, 13.76, 12.66], [2.26, 5.41, 4.19], [14.87, 13.49, 11.99]]}}, "density": {"method": "The volume that VASP's r²SCAN+rVV10 gave after the learned potential's quench.", "known_error": "It was about 4% under the measured density in 32 chalcogenide glasses and films.", "g_per_cm3": 5.01}, "thermal_conductivity": {"method": "Calculated by the harmonic theory of Allen and Feldman, in r²SCAN+rVV10 without spin, by our plane-wave PAW DFT code. That relaxed the cell's atoms again at its volume, to 0.003 eV/Å, and found its force constants by perturbation theory, at 300 eV and Γ. They were interpolated to 4×4×4 wavevectors. The long-ranged forces of the Born charges are left out in this cell, where the filled and empty levels at that k-point, which may be a defect's, lie within 0.5 eV, and the levels there are smeared by 0.05 eV. A mode's diffusivity sums its couplings to the others by the heat flux, and we gave that sum's delta function a Gaussian's standard deviation of 0.3 meV, which is four spacings of the lower half of the modes. The modes have Bose–Einstein statistics, and the structure is frozen at every temperature. Anharmonicity, the long free paths of sound waves, any electrons' heat and a film's interfaces are left out.", "known_error": "It usually reads low, and it failed its check on changes. For about 35 chalcogenide glasses and films at room temperature, it gave a median of about 0.75 of the measured value, and 0.6 to 1.15 for eight in ten. Most bulk selenides read about 0.7, as did Ge₂Sb₂Te₅, the best-measured film, while one laboratory's films and two Te-rich glasses mostly read high. It followed the changes among bulk Ge–Ga–Se glasses, but among like tellurides it did worse than assuming none. Other temperatures are unchecked, and many such glasses soften or crystallise below 600 K.", "cautions": ["Some of these results are doubtful; see the notes after them."], "at_300_k_w_per_m_k": 0.127, "along_x_y_and_z_at_300_k_w_per_m_k": [0.143, 0.108, 0.129], "by_temperature_w_per_m_k": {"100 K": 0.12, "150 K": 0.124, "200 K": 0.126, "250 K": 0.126, "300 K": 0.127, "400 K": 0.127, "500 K": 0.127, "600 K": 0.127}, "notes_on_the_results": {"cautions": ["In this cell, some interpolated modes away from Γ are imaginary, and are left out."]}}, "notes_on_the_results": {"caution": ["Some or all of this glass's cells have partly unmixed, into domains about as wide as a cell. So the values can depend on the cell's size, and needn't be a uniform glass's. "]}, "run_times": ["r²SCAN+rVV10 relaxation, perturbation theory and Allen–Feldman sums in our DFT code (100 atoms): 2,845 s on 16 vCPUs (AMD EPYC)."]}